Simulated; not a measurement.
{"formula": "BaMgGaGe2", "space_group": "I-4m2", "property": "relaxed structure and formation energy", "method": {"name": "r²SCAN", "program": "dft", "known_error": "On alloys and other crystals with few anions or none in our tests, it missed measured formation enthalpies by 0.05 eV per atom and volumes by 1.5% on average. Its competing phases and elements may have used any of our builds. Put on one zero, their energies agreed within 0.13 meV per atom in nine of ten, but about one magnetic run in fifty ended in another state."}, "notes": ["A learned potential took the relaxation's first steps, and DFT finished it. No distortion of lower symmetry was looked for, except any that an order of spins or orbitals brings, so the crystal may be unstable against one.", "The hull is built from a list of measured and predicted phases of these elements, in the same method. Most of those were relaxed by a learned potential and then loosely by DFT, which in a few left the potential's cell as it was.", "The states at the Fermi level are averaged over about 0.1 eV.", "The formation energy is relative to bcc Ba, hcp Mg, α-Ga and diamond Ge.", "Our list of phases has no other structure of this formula, so none was compared."], "structure": {"cell": {"a": 4.444, "c": 12.111}, "sites": [["Ba", "2a", 0, 0, 0], ["Mg", "2c", 0, 0.5, 0.25], ["Ga", "2d", 0, 0.5, 0.75], ["Ge", "4e", 0, 0, 0.3797]], "relaxed_in": "r²SCAN", "before_relaxation": {"source": "a calculated one from the Alexandria database", "space_group": "I-4m2", "cell": {"a": 4.531, "c": 11.916}, "sites": [["Ba", "2a", 0, 0, 0], ["Mg", "2c", 0, 0.5, 0.25], ["Ga", "2d", 0, 0.5, 0.75], ["Ge", "4e", 0, 0, 0.3828]]}}, "values": {"formation_energy_eV_per_atom": -0.473, "energy_above_hull_meV_per_atom": 50, "cohesive_energy_eV_per_atom": 3.34, "band_gap_eV": 0.0, "states_at_fermi_level_per_eV_per_atom": 0.4, "unenhanced_sommerfeld_coefficient_mJ_per_K2_per_mol_of_atoms": 0.93, "density_g_per_cm3": 5.23, "volume_Å3_per_atom": 23.91, "magnetic_order": "none", "dimensions_of_bonding": 3, "is_polar": false, "nearest_neighbours_Å": {"Ga–Ge": 2.72, "Mg–Ge": 2.72, "Ba–Ge": 3.46}, "neighbours": {"Ba": "8 Ge at 3.46 Å, 4 Mg at 3.76 Å and 4 Ga at 3.76 Å", "Mg": "4 Ge at 2.72 Å, 4 Ga at 3.14 Å and 4 Ba at 3.76 Å", "Ga": "4 Ge at 2.72 Å, 4 Mg at 3.14 Å and 4 Ba at 3.76 Å", "Ge": "2 Mg at 2.72 Å, 2 Ga at 2.72 Å, 1 Ge at 2.91 Å and 4 Ba at 3.46 Å"}, "lowest_mixture_of_other_formulas": [{"formula": "BaGa2Ge2", "space_group": "Pnma", "share_of_atoms": 0.5, "formation_energy_eV_per_atom": -0.49, "structure_is_by_analogy": true}, {"formula": "BaMg2Ge2", "space_group": "I4/mmm", "share_of_atoms": 0.5, "formation_energy_eV_per_atom": -0.556, "structure_is_from": "the Materials Project"}], "energy_above_that_mixture_meV_per_atom": 50}, "notes_on_the_results": {"notes": ["No moments survive from a start with parallel spins."]}, "run_times": {"relaxation_and_ground_state": ["The learned potential PET-MAD, first guess at the structure, which DFT may not use (5 atoms): 13 s on 4 vCPUs (AMD EPYC).", "r²SCAN single point, 4 runs (5 atoms): from 7 s (256 k-points, light settings) to 16 s (800 k-points) on 4 vCPUs (AMD EPYC), summing to 43 s.", "r²SCAN relaxation (5 atoms, 400 k-points, 6 steps): 21 s on 4 vCPUs (AMD EPYC).", "r²SCAN single point with band energies (5 atoms, 400 k-points, bands at 172 k-points): 15 s on 4 vCPUs (AMD EPYC).", "Together these used 6.1 vCPU-minutes."]}}